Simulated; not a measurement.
{"formula": "Zr2TiN", "space_group": "Immm", "property": "electric field gradients and quadrupole couplings", "method": {"name": "r²SCAN", "program": "dft", "known_error": "In our tests on 74 crystals, 83 quadrupole couplings of various elements lay typically 10% from the measured ones, and within 25% four times in five, though small ones can be far off."}, "notes": ["The gradients are for atoms at rest. Vzz is the tensor's principal value of largest size. A coupling is the size of eQVzz/h, for the isotope's tabulated quadrupole moment Q (Stone, IAEA, INDC(NDS)-0833, 2021)."], "caution": "Some of these results are doubtful; see the notes after them.", "values": {"sites": {"Zr": {"Vzz_1e21_V_per_m2": 5.88, "asymmetry": 0.27, "isotope": "91Zr", "quadrupole_coupling_size_MHz": 25.0, "highest_NQR_line_MHz": 7.4}, "Ti": {"Vzz_1e21_V_per_m2": -8.91, "asymmetry": 0.15, "isotope": "49Ti", "quadrupole_coupling_size_MHz": 53.2, "highest_NQR_line_MHz": 11.4}, "N": {"Vzz_1e21_V_per_m2": -1.79, "asymmetry": 0.2, "Vzz_axis": "along b (towards a neighbouring Ti)", "isotope": "14N", "quadrupole_coupling_size_MHz": 0.883, "highest_NQR_line_MHz": 0.707}}}, "structure": {"cell": {"a": 3.326, "b": 4.084, "c": 9.965}, "sites": [["Zr", "4i", 0, 0, 0.3471], ["Ti", "2a", 0, 0, 0], ["N", "2d", 0.5, 0, 0.5]], "relaxed_in": "r²SCAN", "starting_structure": "a calculated one from the Alexandria database"}, "ground_state": {"method": "r²SCAN", "program": "dft", "energy_above_hull_meV_per_atom": 31, "magnetic_order": "none"}, "notes_on_the_results": {"notes": ["By Löwdin's projections, N's p orbital along the axis of Vzz holds 1.44 electrons, and the two across it 1.39 each on average. These counts move charge from anions to cations, so they compare only between sites with like neighbours, and to about 0.03 electron. In our tests an imbalance of under 0.2 electron followed the gradient poorly.", "At Zr and Ti, a coarser mesh of k-points may change the gradient by up to a quarter, or by 0.04 × 10²¹ V/m² where it is small."]}, "run_times": {"this_property": ["r²SCAN single point with electric field gradients, 2 runs (4 atoms): 8 s (6,000 k-points) and 18 s (15,360 k-points) on 16 vCPUs (AMD EPYC).", "r²SCAN single point (4 atoms, 3,087 k-points): 22 s on 4 vCPUs (AMD EPYC).", "Together these used 8.4 vCPU-minutes."]}}